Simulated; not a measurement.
{"formula": "C16H13NO", "space_group": "P-1", "property": "spin–orbit splittings at the band edges", "method": {"name": "r²SCAN with spin–orbit coupling", "program": "dft", "known_error": "In our tests on 11 semiconductors with no atom heavier than tellurium, r²SCAN's split-off energies were typically 5% under the measured ones (in Carrier and Wei, arXiv:cond-mat/0403409), while its gaps are usually too narrow, and its spin splittings have had only one test against measurement (Sakano et al., arXiv:1205.3005)."}, "notes": ["The bands, and so the gap, were made self-consistent with spin–orbit coupling, with no atom moved.", "The crystal has an inversion, which with time reversal keeps every level twofold, so no band's spins are split.", "Coordinates of k are in the reciprocal axes of the conventional cell."], "caution": "The crystal's structure or ground state is in some doubt; see the notes after the results.", "structure": {"cell": {"a": 7.853, "b": 9.198, "c": 9.512, "alpha": 60.85, "beta": 79.52, "gamma": 69.4}, "sites": [["C", "2i", -0.0028, 0.2652, 0.4426], ["C", "2i", 0.0389, 0.7873, 0.6611], ["C", "2i", 0.0452, 0.2525, 0.1894], ["C", "2i", 0.0969, 0.7754, 0.3973], ["C", "2i", 0.1208, 0.3603, 0.3908], ["C", "2i", 0.1724, 0.3444, 0.1384], ["C", "2i", 0.206, 0.4002, 0.2416], ["C", "2i", 0.2416, 0.0207, 0.9923], ["C", "2i", 0.2649, 0.3912, 0.9845], ["C", "2i", 0.2672, 0.8842, 0.9567], ["C", "2i", 0.2967, 0.1653, 0.8817], ["C", "2i", 0.305, 0.3219, 0.8806], ["C", "2i", 0.3504, 0.8882, 0.813], ["C", "2i", 0.3805, 0.1658, 0.7369], ["C", "2i", 0.3973, 0.412, 0.7259], ["C", "2i", 0.4096, 0.03, 0.7014], ["H", "2i", 0.0002, 0.1699, 0.6983], ["H", "2i", 0.0067, 0.2183, 0.1085], ["H", "2i", 0.1373, 0.858, 0.6244], ["H", "2i", 0.1699, 0.868, 0.3686], ["H", "2i", 0.1507, 0.4023, 0.4696], ["H", "2i", 0.1962, 0.6574, 0.3961], ["H", "2i", 0.1815, 0.0108, 0.1067], ["H", "2i", 0.2234, 0.7726, 0.0441], ["H", "2i", 0.3045, 0.4707, 0.206], ["H", "2i", 0.3167, 0.5011, 0.9441], ["H", "2i", 0.373, 0.7795, 0.7881], ["H", "2i", 0.479, 0.0338, 0.5909], ["H", "2i", 0.4889, 0.3533, 0.5311], ["O", "2i", 0.436, 0.5487, 0.6756], ["N", "2i", 0.4331, 0.3156, 0.6454]], "relaxed_in": "r²SCAN+rVV10", "starting_structure": "a measured one from the Crystallography Open Database"}, "values": {"r²SCAN_gap_without_the_coupling_eV": 1.86, "r²SCAN_gap_with_the_coupling_eV": 1.86, "valence_top_at": "near k = (−0.42, 0.08, 0.17)", "conduction_bottom_at": "zone-boundary point k = (0.5, 0.5, 0)", "valence_spin_splitting_meV": 0, "valence_spin_splitting_coefficient_α_eV_Å": 0, "conduction_spin_splitting_meV": 0, "conduction_spin_splitting_coefficient_α_eV_Å": 0}, "ground_state": {"method": "r²SCAN+rVV10", "program": "dft", "energy_above_hull_meV_per_atom": 160, "magnetic_order": "none"}, "notes_on_the_results": {"notes": ["Without the coupling, neither edge is a threefold level that lies clear of the other bands, so no split-off energy is given.", "The remaining notes are on the crystal's structure and ground state.", "Its volume ends 6% smaller than in the measured structure from which it began. The calculation leaves out thermal and zero-point expansion.", "In our tests on crystals of molecules, so narrow a gap in r²SCAN+rVV10 was typically 25 to 40% narrower than HSE06's, which may itself be too narrow."]}, "run_times": {"this_property": ["r²SCAN single point, 2 runs (62 atoms): 8 s (3×3×3 k-mesh) and 17 s (80 k-points) on 16 vCPUs (AMD EPYC).", "r²SCAN single point with band energies, 3 runs (62 atoms, 3×3×3 k-mesh): from 10 s (bands at 30 k-points) to 34 s (bands at 108 k-points) on 16 vCPUs (AMD EPYC), summing to 64 s.", "r²SCAN+SOC single point with band energies (62 atoms, 3×3×3 k-mesh, with a search for the band edges over many further k-points): 18 s on 16 vCPUs (AMD EPYC).", "Together these used 29 vCPU-minutes."]}}